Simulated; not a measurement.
{"title": "On GaF₃(01-12) at its fivefold site, NbCl₅ hands one Cl to one Ga atom, and leaves with one of the surface's halogen atoms", "sort": "barrier of a ligand exchange", "process": "A model of a step in thermal atomic layer etching. Materials and reagents are varied systematically, so this pair needn't be a known or workable etch.", "equation": "F* + NbCl₅ → Cl* + NbFCl₄", "notation": "A star marks what is bound to the surface. Each gas is the one written molecule, though some would condense or form dimers, as those of Al and Ga do strongly.", "surface": "GaF₃(01-12) at its fivefold site. The reacting atom is one of the top Ga atoms, chosen for its low coordination. It starts with 5 F as neighbours, of which no F is terminal. Only paths that hand the ligand to that atom were searched.", "series": [{"series": "On fluorides and fluorinated surfaces, NbCl₅ hands one Cl to a metal atom, and leaves with one of the surface's halogen atoms", "what_changes": "the surface", "here": "GaF₃(01-12) at its fivefold site"}, {"series": "On surfaces of GaF₃, NbCl₅ hands one Cl to a metal atom, and leaves with one of the surface's halogen atoms", "what_changes": "the face or the site", "here": "GaF₃(01-12) at its fivefold site"}, {"series": "On the fivefold site of the (01-12) face of a trifluoride of corner-sharing octahedra, NbCl₅ hands one Cl to a metal atom, and leaves with one of the surface's halogen atoms", "what_changes": "the compound", "here": "GaF₃"}, {"series": "On GaF₃(01-12) at its fivefold site, a reagent hands one Cl to one Ga atom, and leaves with one of the surface's halogen atoms", "what_changes": "the reagent", "here": "NbCl₅"}], "method": {"slab": "The slab was cut from the crystal, at r²SCAN+rVV10's lattice, as a stoichiometric and nonpolar one whose ending the learned potential PET-MAD chose. Both its sides were relaxed in r²SCAN+rVV10 before its lowest atoms were held. For this record DFT relaxed all but the 56 held atoms of the slab's 192 (Ga₄₈F₁₄₄), in a periodic cell of 14.21 by 14.21 Å at 86° (2.01 nm²) that is 27.5 Å high.", "dft": "Plane-wave PAW DFT, with a cutoff of 570 eV (around which the plane waves fade out), the Γ point alone, Gaussian smearing of 0.02 eV and a dipole correction. Each gas is one molecule in a box, at the same cutoff. Structures were converged on r²SCAN+rVV10's own forces, to 0.03 eV/Å unless a doubt says otherwise, by our optimiser, in which a learned potential only chooses the next point. Each energy is then a single point with a search for lower electronic states, magnetic ones included. The values in HSE06-D3(BJ), rev-vdW-DF2, RPBE and ωB97M-V are such single points on r²SCAN+rVV10's structures, and not those methods' own minima or saddles. RPBE has no dispersion term, so can put a state that dispersion binds, as it does a large adsorbed molecule, far too high.", "search": "Paths were searched with the potential PET-MAD (PET-MAD-S 1.6, learned from r²SCAN without spin), with D3(BJ) added. From 80 choices of reacting atoms it relaxed 197 poses with the bonds half made, tried to climb from 30 of them to saddles, and drove the bonds from 20 other starts, and found 25 paths, repeats included. The choices were of these sorts: Nb goes to a terminal F that isn't bonded to that Ga atom; Nb goes to a bridging F of the same Ga atom; Nb goes to a bridging F that isn't bonded to that Ga atom. 6 of the lowest paths were then tried in DFT. The record gives one that runs downhill from the gas if there is one, and otherwise the lowest, preferring those without side reactions. A lower path, or another reaction altogether, may exist. Any barrier between the gas and the path's start wasn't searched for in DFT. Where a path's products lie above its saddle, it was ranked mostly by their energy in the potential. The potential also searched for deeper bound states, from about 30 starts in which the ligand had already passed.", "zero_point_terms": "They are harmonic, from the vibrations of 14 atoms at and around the reacting bonds, with all the others held.", "warnings": "The optimiser's points go through the program's interface for dynamics, which can warn of a trajectory's energy whenever the search jumps to an unrelated structure. A real change of electronic state at a given structure shows against its single point, and is then listed as a doubt."}, "known_errors": ["This sort missed our check against the temperatures at which chlorosilanes begin to exchange Cl for F on fluoride powders, which tests only an order. Over 14 cases, the path's highest point over the free reagent in r²SCAN+rVV10 put 16 of 22 like pairs (73%) in the measured order, where the mark was 75% and chance gives 50%. No other reagent or sort of surface was tested. Si(CH₃)₄, which doesn't react, lay above SiCl₄ on 5 of the 5 fluorides that have both values, where the mark was 5 of 6. No single step's measured barrier was found.", "A search with twice the effort and another seed led DFT to a highest saddle or a product over 0.1 eV lower in 8 of 28 repeated cases (by up to 1.19 eV), and to another sort of outcome in 3. On bare oxides alone, it found a lower one in 4 of 7. A finer k-mesh changed 14 cases' energies by 0.003 eV on average (0.4% of their mean size), and by at most 0.01.", "Molecules and crystals passed our check of the changes between like cases, against measured or tabulated enthalpies, which include the vibrations that these energies lack. r²SCAN+rVV10's mean errors, with their shares of the enthalpies' mean size, were 0.17 eV (5%) for 19 sublimations of halides, 0.10 eV (9%) for 13 gaseous dimers and adducts, 0.31 eV (33%) for 9 gas reactions that each exchange two to four F for Cl (half of it from InF₃ alone) and 0.33 eV (35%) for 4 reactions that form gaseous acetylacetonates. In the first two groups its values mostly lie above the enthalpies. On r²SCAN+rVV10's structures the four shares were 4, 8, 50 and 52% in HSE06-D3(BJ); 11, 10, 39 and 46% in rev-vdW-DF2; 43, 42, 41 and 53% in RPBE; 4, 5, 35 and 24% in ωB97M-V.", "Energies are electronic ones, extrapolated to no smearing, with no zero-point, thermal or entropy terms and no spin–orbit coupling. They hold for this slab and coverage, and the slab's size wasn't varied for this case."], "doubts": ["Some of these results are doubtful; see the notes after them."], "reacting_bonds": {"site_and_mechanism": "Nb goes to a terminal F that isn't bonded to that Ga atom", "bonds_to_form": ["Cl198–Ga44", "Nb193–F183"], "bonds_to_break": ["Nb193–Cl198"]}, "outcome": "No saddle was found on this path. The atoms were dragged into the product's bonding, and fell out of it when they were let go. So as far as it was followed, this path needs only the rise to the products apart. The rest of the way to the gas wasn't calculated. Off this path, a larger rise is the leaving molecule's desorption (with any later settling of the surface), after the exchange, from the most strongly bound state that a separate search found.", "values": [{"quantity": "rise with no saddle", "definition": "The energy of the products apart less that of the adsorbed complex. r²SCAN+rVV10 found no saddle on the way. The other methods didn't test for one.", "eV": {"r²SCAN+rVV10": 1.35, "HSE06-D3(BJ)": 1.22, "rev-vdW-DF2": 0.98, "RPBE": -0.18, "ωB97M-V": 1.26}, "agreement": "The slab's 4 methods with dispersion span 0.37 eV, or 27% of r²SCAN+rVV10's value. RPBE, without dispersion, has the opposite sign to r²SCAN+rVV10.", "zero_point_term_to_add_eV": {"r²SCAN+rVV10": -0.03}}, {"quantity": "largest rise", "definition": "Each method's own largest rise from one state to a later one, between the reactants and the products, among the path's states that it calculated. In r²SCAN+rVV10 it's from the adsorbed complex to the products apart.", "eV": {"r²SCAN+rVV10": 1.35, "HSE06-D3(BJ)": 1.22, "rev-vdW-DF2": 0.98, "RPBE": 0.0, "ωB97M-V": 1.26}, "agreement": "The slab's 4 methods with dispersion span 0.37 eV, or 27% of r²SCAN+rVV10's value.", "zero_point_term_to_add_eV": {"r²SCAN+rVV10": -0.03}}, {"quantity": "adsorption energy", "definition": "The energy of the adsorbed complex less that of the reactants apart. It's negative where the gas binds. That state is a chemically bound adduct, with Nb193–F183 formed. Only places near the reacting sites were searched.", "eV": {"r²SCAN+rVV10": -1.81, "HSE06-D3(BJ)": -1.68, "rev-vdW-DF2": -1.43, "RPBE": -0.2, "ωB97M-V": -1.8}, "agreement": "The slab's 4 methods with dispersion agree on the sign, and span 0.38 eV, or 21% of r²SCAN+rVV10's value. RPBE, without dispersion, has the same sign as r²SCAN+rVV10.", "zero_point_term_to_add_eV": {"r²SCAN+rVV10": 0.03}}, {"quantity": "reaction energy", "definition": "The energy of the products apart less that of the reactants apart. It's negative where the step releases energy. The surface after was relaxed from this path's end, and may not be in its lowest form.", "eV": {"r²SCAN+rVV10": -0.46, "HSE06-D3(BJ)": -0.45, "rev-vdW-DF2": -0.46, "RPBE": -0.38, "ωB97M-V": -0.54}, "agreement": "The slab's 4 methods with dispersion agree on the sign, and span 0.09 eV, or 20% of r²SCAN+rVV10's value. RPBE, without dispersion, has the same sign as r²SCAN+rVV10.", "zero_point_term_to_add_eV": {"r²SCAN+rVV10": 0.0}}, {"quantity": "energy of the deepest bound state that a separate search found", "definition": "From the reactants apart. The potential proposed it, and DFT relaxed it. The way into it wasn't calculated. In it the exchange is done, and the molecule that is to leave is still adsorbed. It has the bonds Ga29–F183 1.90, Ga45–Cl198 2.14, F183–Nb193 2.09, F184–Nb193 2.18, Nb193–Cl194 2.31, Nb193–Cl195 2.24, Nb193–Cl196 2.30 and Nb193–Cl197 2.26 Å.", "eV": {"r²SCAN+rVV10": -2.41, "HSE06-D3(BJ)": -2.22, "rev-vdW-DF2": -1.95, "RPBE": -0.63, "ωB97M-V": -2.43}, "agreement": "The slab's 4 methods with dispersion agree on the sign, and span 0.48 eV, or 20% of r²SCAN+rVV10's value. RPBE, without dispersion, has the same sign as r²SCAN+rVV10."}, {"quantity": "rise from that state", "definition": "The energy of the leaving gas and the surface after the step, less that state's. It is the leaving molecule's desorption (with any later settling of the surface), after the exchange, from the most strongly bound state that a separate search found. It matters only if the molecule reaches that state. The other values count from the path's own states.", "eV": {"r²SCAN+rVV10": 1.95, "HSE06-D3(BJ)": 1.76, "rev-vdW-DF2": 1.49, "RPBE": 0.24, "ωB97M-V": 1.89}, "agreement": "The slab's 4 methods with dispersion span 0.46 eV, or 24% of r²SCAN+rVV10's value."}], "notes": ["Once the gas had left, the ligand moved to another atom, from Ga44 to Ga45.", "DFT also converged a saddle of a proposed path, at -1.34 eV from the reactants apart, which isn't on the path that is given."], "states": {"about": "All of these are r²SCAN+rVV10's, unless a key names another method. An atom's number is its place in the cell, and a bonded neighbour is any atom within about 1.3 times the sum of the covalent radii, which at a saddle can be a mere contact. Energies count from the surface before the step, with any arriving gas far away. A slab's gap and edges are those of the whole thin slab at its k-points, surface states and underside included, so they aren't the material's own. Where a molecule has no bound empty level, its LUMO is a state of its box. The dipole is the whole cell's, and is positive where its positive end is on top.", "in_order": [{"state": "the surface before the step", "is": "a minimum", "bonded_neighbours_Å": {"Ga44": "F173 1.83, F96 1.84, F172 1.84, F171 1.85, F175 1.85", "F183": "Ga45 1.74"}, "bader_charges_e": {"Ga44": 2.23, "F183": -0.72}, "gap_eV": {"r²SCAN+rVV10": 4.49, "HSE06-D3(BJ)": 6.03}, "band_edges_from_the_vacuum_eV": {"r²SCAN+rVV10": {"highest_filled": -10.25, "lowest_empty": -5.76}, "HSE06-D3(BJ)": {"highest_filled": -11.43, "lowest_empty": -5.4}}, "dipole_e_Å": 0.0}, {"state": "the arriving gas", "is": "a molecule of NbCl₅", "lengths_Å": {"Nb193–Cl198": 2.27}, "bonded_neighbours_Å": {"Nb193": "Cl197 2.27, Cl196 2.27, Cl198 2.27, Cl195 2.32, Cl194 2.32", "Cl198": "Nb193 2.27"}, "bader_charges_e": {"Nb193": 2.41, "Cl198": -0.47}, "homo_lumo_gap_eV": {"r²SCAN+rVV10": 3.18, "HSE06-D3(BJ)": 4.05}}, {"state": "the adsorbed complex", "is": "a minimum off the path, the lowest that was found with the gas whole, which may lie at another site", "energy_eV": -1.81, "lengths_Å": {"Nb193–Cl198": 2.25, "Nb193–F183": 2.12, "Cl195–Ga44": 2.29}, "bonded_neighbours_Å": {"Ga44": "F96 1.88, F172 1.88, F171 1.89, F175 1.93, F173 1.93, Cl195 2.29", "F183": "Ga45 1.85, Nb193 2.12", "Nb193": "F183 2.12, Cl198 2.25, Cl194 2.26, Cl196 2.30, Cl197 2.31, Cl195 2.62", "Cl195": "Ga44 2.29, Nb193 2.62", "Cl198": "Nb193 2.25"}, "bader_charges_e": {"Ga44": 2.16, "F183": -0.75, "Nb193": 2.5, "Cl195": -0.58, "Cl198": -0.42, "sum over the atoms from the gas": 0.16}, "gap_eV": {"r²SCAN+rVV10": 3.01, "HSE06-D3(BJ)": 3.94}, "dipole_e_Å": 0.73, "other_bonds_since_the_reactants": "Ga44–Cl195 formed"}, {"state": "the path's start", "is": "a minimum", "energy_eV": -1.54, "lengths_Å": {"Cl198–Ga44": 2.28, "Nb193–F183": 1.99, "Nb193–Cl198": 2.8}, "other_bonds_since_the_reactants": "Ga16–Cl196 formed"}, {"state": "the path's end", "is": "no minimum, but the point to which the atoms were dragged", "energy_eV": -0.48, "lengths_Å": {"Cl198–Ga44": 2.58, "Nb193–F183": 1.86, "Nb193–Cl198": 4.08}, "other_bonds_since_the_reactants": "Ga45–Cl198 formed, and Ga45–F183 parted"}, {"state": "the surface after the step", "is": "a minimum", "lengths_Å": {"Cl198–Ga44": 3.87}, "bonded_neighbours_Å": {"Ga44": "F173 1.83, F96 1.84, F172 1.84, F171 1.84, F175 1.85", "Cl198": "Ga45 2.13"}, "bader_charges_e": {"Ga44": 2.22, "Cl198": -0.56}, "gap_eV": {"r²SCAN+rVV10": 3.32, "HSE06-D3(BJ)": 4.38}, "band_edges_from_the_vacuum_eV": {"r²SCAN+rVV10": {"highest_filled": -9.02, "lowest_empty": -5.69}, "HSE06-D3(BJ)": {"highest_filled": -9.7, "lowest_empty": -5.33}}, "dipole_e_Å": 0.09, "other_bonds_since_the_reactants": "Ga45–Cl198 formed"}, {"state": "the leaving gas", "is": "a molecule of NbCl₄F", "lengths_Å": {"Nb193–F183": 1.87}, "bonded_neighbours_Å": {"F183": "Nb193 1.87", "Nb193": "F183 1.87, Cl195 2.27, Cl196 2.27, Cl194 2.27, Cl197 2.32"}, "bader_charges_e": {"F183": -0.61, "Nb193": 2.54}, "homo_lumo_gap_eV": {"r²SCAN+rVV10": 3.63, "HSE06-D3(BJ)": 4.54}}]}, "structures": {"about": "Positions in Å of the reacting groups and the atoms that hold them, with the vacuum along +z. The minima and saddles are r²SCAN+rVV10's. The slab is periodic in its plane, so two bonded atoms may be printed a cell apart.", "the path's start": "Ga16 -2.55 4.24 14.90; Ga44 1.19 7.71 14.99; Ga45 1.05 4.12 14.88; F96 -0.62 7.27 15.32; F171 2.97 8.08 14.49; F172 0.89 9.53 15.36; F173 0.69 8.04 13.16; F175 1.54 5.86 14.47; F183 0.81 4.49 16.76; Nb193 -0.02 5.29 18.38; Cl194 -1.16 7.15 18.80; Cl195 1.98 5.15 19.44; Cl196 -1.92 4.11 17.24; Cl197 -0.88 4.12 20.11; Cl198 1.61 7.23 17.17", "the surface after the step": "Ga16 -2.63 4.23 14.68; Ga44 1.17 7.77 14.68; Ga45 0.97 4.22 15.15; F96 -0.48 7.33 15.35; F171 2.97 8.10 14.45; F172 1.01 9.45 15.43; F173 0.60 8.19 12.99; F175 1.55 5.97 14.47; Cl198 0.56 4.86 17.15", "the deeper bound state": "Ga29 -2.06 11.27 14.91; Ga44 1.16 7.75 14.64; Ga45 0.97 4.24 15.15; F96 -0.48 7.32 15.34; F171 2.96 8.09 14.48; F172 0.98 9.47 15.28; F173 0.60 8.19 12.96; F175 1.56 5.96 14.42; F183 -1.43 10.90 16.65; F184 1.12 11.57 16.81; Nb193 -0.31 11.11 18.40; Cl194 0.34 8.91 18.06; Cl195 -2.07 10.61 19.69; Cl196 -0.78 13.35 18.20; Cl197 1.30 11.46 19.95; Cl198 0.61 4.92 17.14"}, "notes_on_the_results": {"doubts": ["DFT also followed a path whose top lies 1.05 eV lower. It was passed over for a side reaction or for its product, so there may be an easier way."]}, "run_times": ["search for a molecule's low forms with the learned potential OrbMol-v2, 2 runs (6 atoms): 14 to 24 s each on 8 vCPUs (AMD EPYC, Intel Xeon).", "search for the step's paths with the learned potential PET-MAD and D3(BJ) (198 atoms): 8,907 s on 16 vCPUs (AMD EPYC).", "r²SCAN+rVV10 relaxation, with the learned potential PET-MAD choosing the steps, 12 runs (192 to 198 atoms): 59 to 295 s each on 16 vCPUs (AMD EPYC, Intel Xeon, Intel Xeon 6975P-C).", "r²SCAN+rVV10 single point, with a search for lower electronic states, 14 runs (192 to 198 atoms): 102 to 409 s each on 16 vCPUs (AMD EPYC, Intel Xeon, Intel Xeon 6975P-C).", "r²SCAN+rVV10 relaxation of a molecule in the DFT code, with the learned potential PET-MAD choosing the steps, 3 runs (6 atoms): 43 to 47 s each on 8 vCPUs (AMD EPYC, AMD EPYC 9755, Intel Xeon).", "r²SCAN+rVV10 single point of a molecule in the DFT code, with a search for lower electronic states, 6 runs (6 atoms): 46 to 87 s each on 8 vCPUs (AMD EPYC, AMD EPYC 9755).", "r²SCAN+rVV10 search for saddles and their ends in the DFT code, with the learned potential PET-MAD choosing the steps (198 atoms): 8,652 s on 16 vCPUs (Intel Xeon).", "rev-vdW-DF2 single point of a molecule in the DFT code, with a search for lower electronic states, 4 runs (6 atoms): 42 to 49 s each on 8 vCPUs (AMD EPYC, AMD EPYC 9755, Intel Xeon).", "RPBE single point of a molecule in the DFT code, with a search for lower electronic states, 4 runs (6 atoms): 11 to 26 s each on 8 vCPUs (AMD EPYC).", "HSE06-D3(BJ) single point of a molecule in the DFT code, with a search for lower electronic states, 2 runs (6 atoms): 22 to 37 s each on 8 vCPUs (AMD EPYC, AMD EPYC 9755).", "ωB97M-V single point of a molecule in the DFT code, with a search for lower electronic states, 2 runs (6 atoms): 61 to 125 s each on 8 vCPUs (AMD EPYC, Intel Xeon).", "rev-vdW-DF2 single point, with a search for lower electronic states, 4 runs (192 to 198 atoms): 66 to 105 s each on 16 vCPUs (AMD EPYC).", "RPBE single point, with a search for lower electronic states, 4 runs (192 to 198 atoms): 50 to 157 s each on 16 vCPUs (AMD EPYC, Intel Xeon).", "HSE06-D3(BJ) single point, with a search for lower electronic states, 3 runs (192 atoms): 19 to 21 s each on one H200.", "ωB97M-V single point, with a search for lower electronic states, 3 runs (192 atoms): 53 to 58 s each on one H200.", "rev-vdW-DF2 single points on 2 structures in the DFT code, with a search for lower electronic states (198 atoms): 174 s on 16 vCPUs (AMD EPYC).", "RPBE single points on 2 structures in the DFT code, with a search for lower electronic states (198 atoms): 113 s on 16 vCPUs (AMD EPYC).", "HSE06-D3(BJ) single points on 2 structures in the DFT code, with a search for lower electronic states (198 atoms): 47 s on one H100.", "ωB97M-V single points on 2 structures in the DFT code, with a search for lower electronic states (198 atoms): 117 s on one H100.", "r²SCAN+rVV10 force constants by finite differences in the DFT code, 3 runs (192 to 198 atoms): 720 to 1,765 s each on 16 vCPUs (AMD EPYC, Intel Xeon 6975P-C).", "r²SCAN+rVV10 force constants by finite differences in the DFT code, 2 runs (6 atoms): 137 to 216 s each on 8 vCPUs (AMD EPYC, AMD EPYC 9755).", "search for bound states with the learned potential PET-MAD and D3(BJ) (198 atoms): 396 s on 16 vCPUs (AMD EPYC).", "HSE06-D3(BJ) single point, with a search for lower electronic states (198 atoms): 23 s on one H100.", "ωB97M-V single point, with a search for lower electronic states (198 atoms): 75 s on one H100.", "search for low forms with the learned potential PET-MAD and D3(BJ) (192 atoms): 2,413 s on 16 vCPUs (AMD EPYC).", "r²SCAN+rVV10 relaxation of a molecule in the DFT code, with the learned potential OrbMol-v2 choosing the steps, 3 runs (6 atoms): 25 to 32 s each on 16 vCPUs (AMD EPYC).", "HSE06-D3(BJ) single point of a molecule in the DFT code, with a search for lower electronic states, 2 runs (6 atoms): 12 to 18 s each on one H200.", "ωB97M-V single point of a molecule in the DFT code, with a search for lower electronic states, 2 runs (6 atoms): 17 to 22 s each on one H200."]}